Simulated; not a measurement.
{"formula": "SrP2", "space_group": "P2_1/c", "property": "point defect", "of": {"defect": "N on P's site", "site": ["P", "4e", 0.2912, 0.6319, 0.9345]}, "method": {"name": "r²SCAN supercell at one k-point, searched from several starting structures in PBEsol, corrected for its size, and set against HSE06's band edges", "program": "VASP 6.6.1, with our DFT code for the band edges and the permittivity, and pydefect 0.10.1 for the correction", "known_error": "This sort of defect wasn't checked systematically, but donors' levels deeper than 0.1 eV were 0.4 eV from measured ones on average, and anion vacancies' 0.6 eV, and localised holes were up to 0.8 eV too deep; formation energies were 0.5 eV off for Schottky and Frenkel pairs, nearly all in halides, and a like calculation of neutral oxygen vacancies was 0.8 eV off."}, "notes": ["N₂ is taken as no richer than at 1000 K and 1 bar, and all else is at 0 K."], "caution": "Some of these results are doubtful; see the notes after them.", "structure": {"cell": {"a": 6.152, "b": 11.947, "c": 7.499, "beta": 126.8}, "sites": [["Sr", "2a", 0, 0, 0], ["Sr", "4e", 0.2907, 0.1667, 0.6869], ["P", "4e", 0.1609, 0.6932, 0.3326], ["P", "4e", 0.2912, 0.6319, 0.9345], ["P", "4e", 0.4309, 0.6017, 0.2831]], "relaxed_in": "r²SCAN", "starting_structure": "a calculated one from the Materials Project"}, "values": {"host_band_gap_eV": 1.45, "stable_charges": [1, 0, -2], "transition_levels": [{"charges": "+1/0", "above_valence_band_eV": 0.1, "below_conduction_band_eV": 1.35}, {"charges": "0/-2", "above_valence_band_eV": 1.42, "below_conduction_band_eV": 0.03}], "formation_energy_with_fermi_level_at_valence_band_top_eV": {"+1": 1.46, "0": 1.56, "-1": 3.29, "-2": 4.4}, "formation_energy_with_fermi_level_in_mid_gap_eV": 1.56, "growth_for_these_energies": {"favours_the_defect": "most", "chemical_potentials_from_elements_at_0_K_eV": {"N": -1.14, "P": -0.28}, "in_equilibrium_with": ["solid Sr₃P₄ from the Materials Project", "solid SrP₂N₄ from the Materials Project"]}, "unpaired_electrons": {"+1": 1, "0": 0, "-2": 0}, "capture_of_a_carrier": {"charge_before": -2, "captures": "hole", "zero_phonon_line_eV": 1.11, "relaxation_energy_eV": 0.48, "mean_phonon_energy_meV": 24, "huang_rhys_factor": 19.5, "classical_barrier_to_nonradiative_capture_eV": 0.21, "emission_peak_if_radiative_eV": 0.64, "emission_width_at_300_K_eV": 0.38}}, "ground_state": {"method": "r²SCAN", "program": "our DFT code", "energy_above_hull_meV_per_atom": 0, "magnetic_order": "none"}, "notes_on_the_results": {"notes": ["Charges from +2 to −2 were calculated, in a supercell of 54 atoms whose images lie 9.9 Å apart. There, at one mean-value k-point, away from Γ, VASP relaxed 18 defect structures with PBEsol, and then, with r²SCAN, the best at each charge that the defect held. A relaxation stops, often at its first step in the second functional, once it is predicted to gain under 4 meV more in the first or 8 meV in the second, and that gain is counted. One that runs out of steps may have up to 50 meV left. The size correction (after Kumagai and Oba) uses a static permittivity of 13.2 to 17.2 by axis. Of three sites it is on the one that is lowest at a charge of 0, by 0.05 and 0.11 eV in PBEsol. Its other charges were started only there, and on another site its levels may differ.", "Aligned by the mean electrostatic potential, HSE06's valence-band top lies 0.29 eV below r²SCAN's, and its conduction-band bottom 0.11 eV above r²SCAN's, whose gap is 1.05 eV with the supercell's settings. Unless it is said below, a deep level stays put while those edges move, so its depth changes by that edge's shift.", "At the level (+1/0) the hole is localised on and around one P (one with 1 N and 1 P neighbours). Its energy is taken from the orbital that it empties, in the distorted cell with that orbital filled, since r²SCAN would spread it out, and moves with the valence-band top from r²SCAN to HSE06. In our tests holes that spread this far over their neighbours came out 0.2 to 0.3 eV too deep in a cell of the usual size. The level (0/−2) takes more than one electron at once (negative U), and there the charge −1 lies 0.31 eV higher.", "At a charge of 0, it has 2 P at 1.75 Å, where P had 2 P at 2.21 to 2.24 Å, and lies 0.5 Å off the site. At a charge of −2, it has 2 P at 1.70 to 1.84 Å, where P had 2 P at 2.21 to 2.24 Å, and lies 1.0 Å off the site, and one P atom has moved 1.0 Å towards the defect's site. At a charge of +1 the defect has the localised hole. 26% of its orbital is on one P, with 24% on one N and 9% on another P nearby. The first P's bond to N, of 1.76 Å, shortens by 0.05 Å, and its bond to P, of 2.23 Å, shortens by 0.03 Å. The P moves 0.23 Å relative to those neighbours.", "At a charge of −2 the defect can capture a hole from the valence-band top, which frees 1.11 eV. The atoms then move, by 4.7 amu^½ Å in mass-weighted distance, and give 0.48 eV to phonons, so the emission peaks at 0.64 eV. Of that relaxation, 0.09 eV is the correction for the cell's size, mostly for the ions' polarisation beyond it. The motion and its forces are only those within the cell. By the forces that set off that motion, the phonons' mean energy is 24 meV, and so the Huang–Rhys factor is 20. That makes the band 0.25 eV wide at half its height in the cold, and 0.38 eV at 300 K. The two states' parabolas cross 0.21 eV up, which is the classical barrier to capture without light. Any error in HSE06's gap passes into these energies. This capture is at the level (−1/−2), 1.11 eV above the valence-band top and 0.34 eV below the conduction-band bottom. That isn't among the levels above, since the state at a charge of −1 misses being stable by 0.31 eV where it comes nearest. In that state, with one unpaired electron and 74% of the atoms' spin on one N and two P, it has 2 P at 1.71 to 1.83 Å, where P had 2 P at 2.21 to 2.24 Å, and lies 0.7 Å off the site. Stiff modes rule the phonons' mean energy, so the Huang–Rhys factor is a lower bound. In our tests in GaN, this method's emission peaks were 0.15 to 0.9 eV too low.", "That near the conduction-band bottom, and at so high a charge, (0/−2) may not lie in the gap at all, given the error of the correction for the cell's size.", "The level (0/−2) lies inside r²SCAN's own conduction band, and would leave the gap if it moved with that edge to HSE06's. At a charge of +1 the hole is no deeper than so loose a carrier can come out too deep, so it may not be localised at all. The level (+1/0) lies so near the valence-band top that the charge +1 may not be stable. An electron that might trap itself beside it wasn't sought. Only the nearest neighbours are listed, so longer bonds may be left out.", "The remaining notes are on the crystal's structure and ground state.", "At its size, the gap in r²SCAN is typically 20 to 40% too narrow, by our tests, and can be under half the real one."]}, "run_times": {"this_property": ["Our DFT code, r²SCAN single point (18 atoms, 20 k-points): 11 s on 4 vCPUs (AMD EPYC).", "Our DFT code, HSE06 single point with band energies (18 atoms, 40 k-points, bands at 5 k-points): 1.8 min on 32 vCPUs (AMD EPYC).", "Our DFT code, r²SCAN single point with band energies (18 atoms, 48 k-points, bands at 4 k-points): 16 s on 4 vCPUs (AMD EPYC).", "Our DFT code, r²SCAN DFPT Γ-point phonons, permittivity and Born charges with their ground state (18 atoms, 60 k-points, further k-points of its own for the field's response): 1.9 min on 16 vCPUs (AMD EPYC).", "pydefect, finite-size charge corrections, 22 runs: 2 to 3 s each on 4 vCPUs (AMD EPYC), summing to 58 s.", "Its runs, timed or not, include those on the perfect crystal, and any on an element, but not those behind its hull of competing phases."]}}